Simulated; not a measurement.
{"material": "amorphous Ge₃₉S₆₁", "family": "infrared chalcogenide glasses", "design": {"base": "Ge", "second": "S", "second_percent": 61, "third": null, "third_percent": 0, "fourth": null, "fourth_percent": 0}, "nominal_atomic_percent": {"Ge": 39.0, "S": 61.0}, "method": "One cell of this glass, which learned potentials quenched from the melt and DFT then relaxed. One cell's values scatter about the glass's. The melts were cooled under a load, which was chosen to bring six trial glasses near their measured densities. So fast a quench leaves more disorder than a real glass has, and the composition may really crystallise or unmix. VASP then calculated the cells in r²SCAN+rVV10 at one k-point, without spin. A cell counts as relaxed if no force is over 0.15 eV/Å. A learned potential proposes how the ions follow a strain or a field, and directions in which it slides are pinned. That can leave one cell's modulus a fifth too high. The moduli are Voigt's averages, an upper bound. Neighbours are counted within 0.4 Å of the sum of their covalent radii but not across four-membered rings, and their means are over the atoms. The mean bond length averages each kind of bond's median. The formation energy is from the elements' crystals and molecules, whose runs had their own cutoff and k-meshes, with no correction. The electrons' responses are plain r²SCAN's. The spectrum is of independent electrons on a finer mesh, with the empty bands raised by HSE06's shift. Tauc's line is fitted where α is 100,000 to 400,000 per cm. The index is at 1550 nm, from that spectrum alone. The index leaves out the defects' absorption, below the Tauc gap or under 0.25 eV in r²SCAN. A nearly gapless cell's index can be a fifth from the others'.", "check_against_measurements": {"summary": "Against measurements on chalcogenide films and glasses, this method's mean error, and its root-mean-square error in a change, were: density 3% low and 4% (32 cases, and 1 with no value); Young's modulus 14% low and 20% (32 cases); index 7% high and 11% (18 cases); dielectric constant κ 4% high and 24% (8 cases, and 2 with no value); Tauc gap 22% low and 29% (27 cases). Over amorphous materials of all sorts, they were 1% high and 2% for 50 bond lengths, and 1% high and 13% for 53 coordination numbers. Between like materials the Tauc gap did no better than predicting no change. There were too few cases to judge dielectric constant κ. No formation energy or thermal conductivity was compared.", "properties": {"density": {"bar": "met", "least_change_taken_as_resolved": "10%"}, "Young's modulus": {"bar": "missed, with an error in a change of 20%, against a bar of 13% and 44% for predicting no change", "least_change_taken_as_resolved": "22%"}, "refractive index": {"bar": "missed, with an error in a change of 11%, against a bar of 3.5% and 22% for predicting no change", "least_change_taken_as_resolved": "13%"}, "mean bond length": {"bar": "missed, with an error in a change of 2.7% among films, against a bar of 2% and 22% for predicting no change", "least_change_taken_as_resolved": "4%"}, "mean coordination number": {"bar": "missed, with an error in a change of 13% (15% among films), against a bar of 10% and 69% for predicting no change", "least_change_taken_as_resolved": "17%"}}, "failed": {"Tauc gap, between like materials": "an error in a change of 29%, against a bar of 9% and 24% for predicting no change"}}, "atoms_in_the_cell": {"Ge": 39, "S": 61}, "density_g_per_cm3": 3.119, "youngs_modulus_gpa": 29.97, "mean_coordination": 2.76, "mean_bond_length_angstrom": 2.267, "formation_energy_ev_per_atom": -0.252, "static_dielectric_constant": 10.74, "refractive_index": 2.383, "tauc_gap_ev": 2.058, "bulk_modulus_gpa": 21.27, "shear_modulus_gpa": 11.844, "electronic_dielectric_constant": 6.364, "hse06_gap_between_levels_at_gamma_ev": 0.895, "failures": [], "structure_from_the_learned_potential": {"cubic_cell_side_angstrom": 13.67, "positions_angstrom": {"Ge": [[10.992, 12.574, 5.556], [8.619, 13.186, 3.101], [4.587, 0.399, 10.485], [11.08, 5.956, 4.626], [3.895, 6.347, 3.476], [6.368, 8.631, 1.578], [10.251, 3.661, 5.22], [3.131, 9.601, 3.069], [1.445, 1.196, 12.429], [4.59, 1.508, 0.271], [8.273, 6.143, 12.46], [10.237, 13.596, 13.6], [4.073, 12.085, 5.322], [12.047, 1.036, 10.851], [3.103, 11.784, 8.398], [11.943, 9.213, 5.542], [12.525, 3.75, 2.801], [12.669, 13.235, 0.502], [3.426, 10.321, 12.588], [0.398, 9.656, 8.303], [6.836, 6.236, 9.112], [4.373, 1.646, 7.177], [2.145, 4.098, 1.394], [9.281, 10.977, 9.46], [9.229, 4.831, 2.206], [6.789, 9.264, 11.469], [2.986, 3.68, 7.801], [10.295, 2.914, 7.672], [9.819, 5.064, 9.668], [11.054, 0.673, 8.508], [9.567, 11.17, 12.867], [0.999, 4.131, 9.951], [5.298, 1.056, 3.56], [5.086, 6.149, 6.691], [1.353, 7.723, 10.755], [2.76, 7.39, 0.325], [11.454, 10.946, 2.625], [11.748, 8.809, 11.222], [1.907, 13.367, 2.22]], "S": [[9.173, 13.3, 8.888], [3.405, 7.689, 11.867], [2.309, 7.782, 4.07], [5.807, 1.245, 8.809], [12.44, 13.347, 7.07], [12.196, 8.997, 3.334], [13.343, 13.138, 11.9], [5.27, 9.781, 3.307], [7.616, 5.02, 0.662], [3.695, 10.34, 6.865], [10.233, 5.275, 11.828], [12.39, 10.944, 0.623], [13.124, 5.663, 3.734], [5.809, 6.455, 4.583], [9.623, 6.802, 3.14], [2.156, 11.431, 3.83], [5.855, 2.392, 1.864], [3.58, 13.202, 0.554], [12.111, 8.903, 8.91], [4.664, 6.726, 1.323], [3.048, 4.296, 3.412], [0.308, 9.908, 6.099], [5.861, 2.026, 5.512], [0.767, 3.326, 7.887], [10.287, 1.606, 12.092], [9.138, 0.105, 5.22], [6.481, 5.518, 11.21], [0.462, 2.672, 1.647], [6.403, 12.816, 3.155], [8.456, 3.492, 3.858], [3.357, 3.346, 13.328], [0.33, 9.252, 11.919], [8.641, 3.237, 9.165], [10.24, 10.546, 6.067], [0.037, 5.94, 10.854], [5.896, 1.091, 12.174], [5.585, 10.028, 13.462], [12.293, 12.663, 3.74], [1.129, 5.964, 0.635], [9.217, 1.039, 1.593], [7.749, 11.444, 11.32], [2.167, 9.464, 0.986], [6.349, 4.603, 7.634], [3.079, 1.021, 3.732], [11.05, 11.137, 11.064], [2.984, 5.498, 6.487], [1.06, 11.589, 9.235], [11.912, 2.368, 4.426], [11.032, 4.013, 1.167], [4.672, 11.842, 10.013], [2.857, 13.601, 6.956], [13.49, 2.829, 11.44], [9.195, 11.074, 2.577], [11.356, 7.251, 6.384], [8.52, 8.333, 12.792], [3.222, 4.375, 9.94], [8.909, 6.947, 8.876], [5.496, 7.773, 8.2], [2.467, 0.921, 10.324], [2.033, 8.161, 8.717], [11.638, 4.538, 8.515]]}}, "structure_relaxed_by_dft": {"cubic_cell_side_angstrom": 13.661, "positions_angstrom": {"Ge": [[10.934, 12.498, 5.532], [8.602, 13.162, 3.074], [4.589, 0.405, 10.566], [11.073, 5.91, 4.628], [3.906, 6.407, 3.422], [6.396, 8.709, 1.498], [10.229, 3.621, 5.21], [3.144, 9.676, 3.042], [1.413, 1.223, 12.466], [4.544, 1.565, 0.371], [8.248, 6.114, 12.436], [10.304, 13.5, 13.592], [4.098, 12.088, 5.332], [12.069, 0.93, 10.785], [3.124, 11.769, 8.433], [11.929, 9.167, 5.519], [12.52, 3.719, 2.793], [12.752, 13.159, 0.541], [3.419, 10.329, 12.468], [0.391, 9.671, 8.276], [6.824, 6.211, 9.099], [4.448, 1.653, 7.232], [2.13, 4.176, 1.337], [9.256, 10.959, 9.472], [9.215, 4.798, 2.19], [6.801, 9.295, 11.417], [3.003, 3.664, 7.76], [10.322, 2.858, 7.658], [9.827, 5.043, 9.657], [11.019, 0.582, 8.461], [9.542, 11.128, 12.911], [1.015, 4.096, 9.932], [5.351, 1.126, 3.64], [5.082, 6.154, 6.656], [1.335, 7.732, 10.72], [2.739, 7.453, 0.308], [11.338, 10.861, 2.576], [11.68, 8.94, 11.213], [1.804, 13.567, 2.45]], "S": [[9.098, 13.208, 8.676], [3.4, 7.737, 11.834], [2.317, 7.839, 4.033], [5.8, 1.419, 8.976], [12.419, 13.295, 6.992], [12.177, 8.952, 3.31], [13.438, 13.144, 11.975], [5.29, 9.788, 3.286], [7.596, 5.004, 0.661], [3.696, 10.325, 6.886], [10.232, 5.247, 11.82], [12.227, 10.84, 0.564], [13.128, 5.623, 3.736], [5.816, 6.464, 4.549], [9.637, 6.773, 3.122], [2.157, 11.47, 3.863], [5.811, 2.512, 1.938], [3.466, 13.319, 0.749], [12.094, 8.937, 8.89], [4.657, 6.766, 1.264], [2.99, 4.386, 3.372], [0.301, 9.895, 6.063], [6.048, 1.908, 5.645], [0.786, 3.272, 7.866], [10.27, 1.436, 11.971], [9.048, 13.652, 5.237], [6.469, 5.438, 11.168], [0.481, 2.692, 1.596], [6.363, 12.869, 3.072], [8.428, 3.473, 3.85], [3.4, 3.426, 13.306], [0.313, 9.215, 11.943], [8.655, 3.208, 9.148], [10.211, 10.462, 6.075], [0.056, 5.924, 10.803], [5.876, 0.965, 12.323], [5.569, 10.11, 13.409], [12.213, 12.562, 3.7], [1.095, 6.029, 0.582], [9.327, 1.007, 1.642], [7.732, 11.47, 11.292], [2.163, 9.534, 0.967], [6.361, 4.596, 7.585], [3.172, 1.092, 3.978], [11.059, 11.294, 11.057], [2.965, 5.513, 6.474], [1.063, 11.585, 9.249], [11.897, 2.32, 4.403], [11.028, 3.983, 1.15], [4.755, 11.847, 9.986], [2.925, 13.593, 7.001], [13.49, 2.833, 11.404], [9.081, 10.998, 2.593], [11.399, 7.193, 6.397], [8.506, 8.291, 12.775], [3.241, 4.338, 9.903], [8.904, 6.937, 8.879], [5.497, 7.766, 8.187], [2.47, 0.866, 10.363], [2.048, 8.193, 8.696], [11.643, 4.535, 8.486]]}}, "run_times": ["melt and quench on a learned NEP in LAMMPS, and an anneal on PET-MAD-S 1.6, 6 runs (100 atoms): 993 to 1,703 s each on 4 vCPUs (AMD EPYC).", "r²SCAN+rVV10 relaxation in VASP, 6 runs (100 atoms): 307 to 1,645 s each on 16 vCPUs (AMD EPYC, Intel Xeon).", "r²SCAN response to a field in VASP, 4 runs (100 atoms): 1,310 to 2,138 s each on 16 vCPUs (AMD EPYC, Intel Xeon).", "r²SCAN+rVV10 elastic constants in VASP, 6 runs (100 atoms): 597 to 1,232 s each on 16 vCPUs (AMD EPYC, Intel Xeon).", "HSE06 levels in VASP, 4 runs (100 atoms): 125 to 204 s each on 16 vCPUs (AMD EPYC, Intel Xeon).", "r²SCAN optical spectrum in VASP, 4 runs (100 atoms): 382 to 591 s each on 16 vCPUs (AMD EPYC, Intel Xeon).", "r²SCAN+rVV10 force constants in VASP, 3 runs (100 atoms): 404 to 916 s each on 16 vCPUs (AMD EPYC, Intel Xeon)."]}